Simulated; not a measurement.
{"formula": "AgAsTeO6", "space_group": "P-31c", "property": "electric field gradients and quadrupole couplings", "method": {"name": "r²SCAN", "program": "dft", "known_error": "In our tests on 74 crystals, 83 quadrupole couplings of various elements lay typically 10% from the measured ones, and within 25% four times in five, though small ones can be far off."}, "notes": ["The gradients are for atoms at rest. Vzz is the tensor's principal value of largest size. A coupling is the size of eQVzz/h, for the isotope's tabulated quadrupole moment Q (Stone, IAEA, INDC(NDS)-0833, 2021).", "Spin–orbit coupling is left out, which can move the gradients at and beside Te. In our tests it moved some heavy elements' by next to nothing, and Bi's in Bi₂Se₃ by over half.", "The remaining notes are on the crystal's structure and ground state.", "r²SCAN puts Cu's and Ag's filled d levels too high, so such a compound's gap is typically 0.8 to 1.5 eV too narrow, and can close."], "caution": "Some of these results are doubtful; see the notes after them.", "structure": {"cell": {"a": 5.023, "c": 10.606}, "sites": [["Ag", "2b", 0, 0, 0], ["As", "2c", "1/3", "2/3", 0.25], ["Te", "2d", "2/3", "1/3", 0.25], ["O", "12i", 0.0135, 0.3848, 0.1504]], "relaxed_in": "r²SCAN", "starting_structure": "a calculated one from the Alexandria database"}, "values": {"sites": {"Ag": {"Vzz_1e21_V_per_m2": -3.85, "asymmetry": 0.0}, "As": {"Vzz_1e21_V_per_m2": 1.69, "asymmetry": 0.0, "Vzz_axis": "along c", "isotope": "75As", "quadrupole_coupling_size_MHz": 12.7, "highest_NQR_line_MHz": 6.37}, "Te": {"Vzz_1e21_V_per_m2": 5.19, "asymmetry": 0.0}, "O": {"Vzz_1e21_V_per_m2": -12.3, "asymmetry": 0.84, "isotope": "17O", "quadrupole_coupling_size_MHz": 7.62, "highest_NQR_line_MHz": 2.07}}}, "ground_state": {"method": "r²SCAN", "program": "dft", "energy_above_hull_meV_per_atom": 0, "magnetic_order": "none"}, "notes_on_the_results": {"notes": ["By Löwdin's projections, As's p orbital along the axis of Vzz holds 0.64 electrons, and the two across it 0.67 each on average. These counts move charge from anions to cations, so they compare only between sites with like neighbours, and to about 0.03 electron. In our tests an imbalance of under 0.2 electron followed the gradient poorly.", "Where the asymmetry is near 1, Vzz's sign and axis say little."]}, "run_times": {"this_property": ["r²SCAN single point with electric field gradients (18 atoms, 256 k-points): 14 s on 4 vCPUs (AMD EPYC).", "r²SCAN single point (18 atoms, 256 k-points): 24 s on 4 vCPUs (AMD EPYC).", "Together these used 2.5 vCPU-minutes."]}}